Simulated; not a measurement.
{"formula": "La3Cu2Ag", "space_group": "P-3m1", "property": "orbital make-up of the electronic states", "method": {"name": "r²SCAN, with Löwdin's projections of the states", "program": "our DFT code", "known_error": "In our tests on 61 crystals, our DFT code and VASP agreed within 0.05 eV on a centre and 1 point on a share nine times in ten, but another choice of orbitals often changes a share by 10 to 60% of itself, and typically moves a centre by 0.1 eV, or by 0.3 for an early metal's d and 0.7 for a metal's p."}, "notes": ["Our DFT code projects the states on free atoms' orbitals, made orthogonal by Löwdin's method, and our own script averages over energy, so counts and shares are approximate.", "A shell's centre is the mean energy of the middle 80% of its filled states, over all its element's atoms, and its marks are the means around their 10% and 90% points. Its count includes its share of the bonds, so a formally empty shell has one too.", "Energies are from the Fermi level, and states are counted down to −12 eV, or −17 for La 5d. A shell may have gaps between its marks, so its centre is a mean and needn't be a level. Weight in a distant band can pull a mark far out, and the centre too.", "Densities of states are of both spins, and are converged to about 5%, except beside narrow peaks and in dips. Those at the Fermi level are averaged over about 0.1 eV, so beside a steep edge they take in its tail.", "The rest of the states lies in shells that aren't named, such as most elements' outer s, or in no orbital, as between the atoms. Most metals' empty p shells aren't projected on, so their neighbours' counts and shares take in part of that weight.", "The d shell of La is wide enough to take in part of the neighbours' states, so its weight in the filled states and at the Fermi level can be too high.", "The f shell of La is empty in the free atom, so its count is mixed in from other states, and its weight in the filled states and at the Fermi level depends much on the projection."], "values": {"filled_shells": {"La 5d": {"electrons_per_atom": 2.3, "centre_eV": -1.79, "lower_mark_eV": -4.1, "upper_mark_eV": -0.2}, "La 4f": {"electrons_per_atom": 0.2, "centre_eV": -1.39, "lower_mark_eV": -3.9, "upper_mark_eV": -0.1}, "Cu 3d": {"electrons_per_atom": 9.7, "centre_eV": -2.97, "lower_mark_eV": -3.3, "upper_mark_eV": -2.6}, "Ag 4d": {"electrons_per_atom": 9.7, "centre_eV": -5.21, "lower_mark_eV": -5.3, "upper_mark_eV": -5.0}}, "states_at_the_fermi_level_per_eV_per_atom": 0.75, "mean_states_per_eV_per_atom_in_ranges_from_the_fermi_level": {"−1.5 to 0 eV": 0.63, "−0.3 to 0 eV": 0.77, "0 to 0.3 eV": 0.99, "0 to 1.5 eV": 1.16}, "shares_at_the_fermi_level_percent": {"La 5d": 66, "La 4f": 8, "Cu 3d": 5, "Ag 4d": 2, "the rest": 20}, "states_at_the_fermi_level_per_eV_per_atom_of_its_element": {"La 5d": 0.98, "La 4f": 0.12, "Cu 3d": 0.11, "Ag 4d": 0.069}}, "structure": {"cell": {"a": 5.246, "c": 12.838}, "sites": [["La", "2c", 0, 0, 0.2401], ["La", "2d", "1/3", "2/3", 0.0717], ["La", "2d", "1/3", "2/3", 0.5827], ["Cu", "1a", 0, 0, 0], ["Cu", "1b", 0, 0, 0.5], ["Cu", "2d", "1/3", "2/3", 0.8288], ["Ag", "2d", "1/3", "2/3", 0.3273]], "relaxed_in": "r²SCAN", "starting_structure": "a calculated one from the Alexandria database"}, "ground_state": {"method": "r²SCAN", "program": "our DFT code", "energy_above_hull_meV_per_atom": 48, "magnetic_order": "none"}, "notes_on_the_results": {"notes": ["Within 1.5 eV of the Fermi level the density of states, per eV and atom and averaged over about 0.1 eV, is highest (1.82) at the upper end of that range. Within 1.5 eV of the Fermi level it is lowest (0.21) at the lower end of that range."]}, "run_times": {"this_property": ["Our DFT code, r²SCAN single point with density of states (12 atoms, 192 k-points, 1,125-point k-mesh for the density of states): 41 s on 16 vCPUs (Intel Xeon)."]}}